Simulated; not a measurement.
{"material": "Gd₃Si₅ on ZnTe(110)", "family": "semiconductors under one contact", "design": {"semiconductor": "ZnTe", "face": "(110)", "contact": "Gd3Si5"}, "name": "Gd₃Si₅ on ZnTe(110)", "semiconductor": "ZnTe", "semiconductor_face": "(110)", "contact": "Gd3Si5", "contact_structure": "AlB₂ type with ordered vacancies", "contact_space_group": "P-62m", "spin": "none, so any magnetic order is left out", "terminating_element": null, "segregated_element": null, "method": "Periodic cells of alternating semiconductor and contact, each with two interfaces and its own orientation of the contact, which takes the strain. The learned potential PET-MAD chose each cell's endings and arrangement. Our DFT code then relaxed all but the semiconductor's middle in r²SCAN (PAW, 480 eV). A barrier joins r²SCAN's Fermi level to the bulk's HSE06 band edges through the electrostatic potential in that middle, with spin–orbit coupling in the valence edge. It and the interface energy are means of the cell's two interfaces. The interface energy is against the bulk semiconductor and the strained contact, whose strain energy is the learned potential's, at the chemical potentials given, which are in the middle of any range that is left free, and against the pure element for any added atoms. That with no reservoir has each cell at the potentials that favour it least, of those that the two crystals allow. A relaxation has settled once its forces are under 0.12 eV/Å and the next step promises under 0.03 eV, or once they are under 0.35 eV/Å and two steps have gained under 0.03 eV.", "check_against_measurements": {"summary": "The calculated electron barriers were compared with 84 published values, for cleanly laid metals and a few silicides on 16 semiconductors, and their difference between two semiconductors under one contact was 0.42 eV off (root mean square), or 0.38 eV without two partly finished cases. Diamond, SiC, GaN and ZnO were then set aside, as their barriers had been 0.6 to 1.2 eV off in separate checks of changing the contact, and on the other eleven it was 0.30 eV off, against 0.58 eV for predicting none, with barriers that were 0.16 eV too low on average, and nearly 0.4 eV on ZnS, ZnTe and CdTe. The difference between two contacts on one III–V crystal was worse than predicting none, and so was that between two nitrides or other such compounds on Si or Ge. On Ge, counting a later comparison, six of the seven contacts that were calculated under 0.35 eV measure 0.49 to 0.60. The ordered alloys, InAs, GaSb, AlSb, AlP, BP, BAs, BeTe, CdSe, the polar faces of CdS, compound contacts on any of these but Si and Ge, hole barriers, interface energies and the effect of changing the face are unchecked.", "properties": {"electron barrier": {"bar": "missed, with an error in a change of 0.42 eV, against a bar of 0.40 and 1.50 for predicting no change, once two partly finished cases are counted", "least_change_taken_as_resolved": "0.45 eV"}}, "failed": {"a barrier's change between two contacts on one III–V crystal": "an error in a change of 0.22 eV, against a bar of 0.40 and 0.17 for predicting no change", "a barrier's change between two nitrides or other such compounds on Si or Ge": "an error in a change of 0.36 eV, against a bar of 0.40 and 0.26 for predicting no change"}}, "known_limit": "Where our DFT code holds a lanthanide's 4f shell in the core, it uses pslibrary's PAW files with an added f projector. That projector was set by agreement with VASP, so a repeat in VASP isn't wholly independent.", "notes": ["the 4f electrons of Gd are held in the core, as for a trivalent atom", "every interface is clean and at 0 K; the search lets the outer 3 to 4 Å of each crystal mix, which for a reactive metal can take up most or all of the contact, as that may be only 11 Å thick", "the search is short and can miss the lowest arrangement, and the barriers have no image lowering or band bending", "the k-mesh is shifted to leave out the zone's centre, so states at a band's very edge aren't sampled; a negative barrier means that the Fermi level lies in the band, and its size is rough", "VASP supplied the band edges' small steps from the k-mesh to the true extrema, and the spin–orbit shift", "the learned potential was given Y in place of Gd"], "caution": "Some of these results are doubtful; see the notes after them.", "electron_barrier_eV": 1.19, "hole_barrier_eV": 0.77, "hse06_band_gap_eV": 1.96, "interface_energy_J_per_m2": -0.32, "interface_energy_with_no_reservoir_J_per_m2": 0.46, "values_are": "means over the cells", "cells_without_a_result": 0, "barrier_standard_error_eV": 0.23, "barrier_standard_error_is": "from the difference between a cell's two interfaces", "chemical_potentials_against_the_elements_eV": {"Zn": -0.57, "Te": -0.57, "Gd": -0.98, "Si": -0.59}, "cells": [{"contact_face": "(11-20)", "contact_strains_percent": [5.4, 3.4], "area_angstrom2": 105.8, "formula": "Gd31Si40Te54Zn48", "electron_barrier_eV": 1.19, "hole_barrier_eV": 0.77, "interface_energy_J_per_m2": -0.32, "rough_electron_barriers_at_the_semiconductors_upper_and_lower_faces_from_the_field_in_its_middle_eV": [0.96, 1.42], "k_mesh": [4, 2, 1], "largest_force_eV_per_angstrom": 0.072, "relaxation_settled": true, "thickest_mixed_layer_angstrom": 0.8, "contact_atoms": 71, "contact_atoms_over_3.6_angstrom_from_the_semiconductors": 52, "structure_from_the_learned_potential": {"lattice_angstrom": [[8.647, 0.0, 0.0], [0.0, 12.229, 0.0], [-2.274, -0.567, 42.959]], "species": ["Si", "Gd", "Gd", "Gd", "Gd", "Si", "Si", "Si", "Si", "Si", "Si", "Si", "Si", "Si", "Gd", "Gd", "Gd", "Gd", "Gd", "Gd", "Te", "Te", "Te", "Te", "Te", "Te", "Te", "Te", "Te", "Zn", "Zn", "Zn", "Zn", "Zn", "Zn", "Te", "Te", "Zn", "Zn", "Te", "Te", "Te", "Te", "Te", "Te", "Zn", "Zn", "Zn", "Zn", "Te", "Te", "Te", "Te", "Zn", "Zn", "Zn", "Zn", "Te", "Te", "Te", "Te", "Zn", "Zn", "Zn", "Zn", "Te", "Te", "Te", "Te", "Zn", "Zn", "Zn", "Zn", "Te", "Te", "Te", "Te", "Zn", "Zn", "Zn", "Zn", "Te", "Te", "Te", "Te", "Zn", "Zn", "Zn", "Zn", "Te", "Zn", "Te", "Zn", "Te", "Te", "Zn", "Zn", "Zn", "Te", "Zn", "Te", "Zn", "Zn", "Te", "Te", "Zn", "Zn", "Te", "Te", "Te", "Zn", "Zn", "Te", "Te", "Te", "Zn", "Zn", "Zn", "Te", "Gd", "Te", "Te", "Zn", "Gd", "Gd", "Gd", "Gd", "Gd", "Gd", "Si", "Si", "Si", "Si", "Si", "Si", "Si", "Si", "Si", "Si", "Gd", "Gd", "Gd", "Gd", "Gd", "Gd", "Si", "Si", "Si", "Si", "Si", "Si", "Si", "Si", "Si", "Si", "Gd", "Gd", "Gd", "Gd", "Gd", "Gd", "Si", "Si", "Si", "Si", "Si", "Si", "Si", "Si", "Si", "Si", "Gd", "Gd"], "cartesian_positions_angstrom": [[6.484, 1.816, -17.365], [0.065, 11.809, -16.524], [4.238, 11.806, -16.522], [0.084, 3.903, -16.523], [4.224, 3.906, -16.52], [2.155, 1.758, -15.674], [2.158, 9.692, -15.282], [6.482, 9.766, -15.243], [6.484, 5.623, -15.225], [2.158, 6.002, -15.242], [6.479, 2.912, -15.055], [6.476, 12.309, -14.754], [2.156, 11.877, -14.244], [2.157, 3.829, -14.158], [4.269, 1.731, -13.474], [0.039, 1.727, -13.472], [4.318, 10.022, -13.109], [-0.009, 10.022, -13.108], [4.321, 5.756, -13.046], [8.642, 5.754, -13.043], [6.481, 3.613, -12.272], [6.48, 12.082, -12.157], [2.158, 7.87, -12.032], [6.482, 7.868, -12.032], [2.156, 1.304, -11.369], [0.108, 4.844, -9.809], [4.216, 4.845, -9.81], [4.29, 10.518, -9.775], [0.033, 10.517, -9.777], [2.163, 3.193, -9.596], [6.486, 9.07, -9.594], [2.161, 9.021, -9.587], [6.485, 3.52, -9.473], [0.01, 12.199, -7.65], [4.314, 12.2, -7.648], [6.485, 1.558, -7.68], [2.162, 1.527, -7.528], [0.014, 6.126, -7.528], [4.309, 6.126, -7.527], [6.485, 7.576, -7.48], [2.161, 7.592, -7.448], [0.0, 10.701, -5.405], [0.0, 4.586, -5.405], [4.324, 10.701, -5.405], [4.324, 4.586, -5.405], [2.162, 3.057, -5.405], [2.162, 9.172, -5.405], [6.486, 3.057, -5.405], [6.486, 9.172, -5.405], [2.162, 1.529, -3.243], [2.162, 7.643, -3.243], [6.486, 1.529, -3.243], [6.486, 7.643, -3.243], [4.324, 6.115, -3.243], [4.324, 0.0, -3.243], [0.0, 6.115, -3.243], [0.0, 0.0, -3.243], [4.324, 4.586, -1.081], [4.324, 10.701, -1.081], [0.0, 4.586, -1.081], [0.0, 10.701, -1.081], [6.486, 9.172, -1.081], [6.486, 3.057, -1.081], [2.162, 9.172, -1.081], [2.162, 3.057, -1.081], [6.486, 7.643, 1.081], [6.486, 1.529, 1.081], [2.162, 7.643, 1.081], [2.162, 1.529, 1.081], [0.0, 0.0, 1.081], [0.0, 6.115, 1.081], [4.324, 0.0, 1.081], [4.324, 6.115, 1.081], [0.0, 10.701, 3.243], [0.0, 4.586, 3.243], [4.324, 10.701, 3.243], [4.324, 4.586, 3.243], [2.162, 3.057, 3.243], [2.162, 9.172, 3.243], [6.486, 3.057, 3.243], [6.486, 9.172, 3.243], [2.162, 1.529, 5.405], [2.162, 7.643, 5.405], [6.486, 1.529, 5.405], [6.486, 7.643, 5.405], [4.324, 6.115, 5.405], [4.324, 0.0, 5.405], [0.0, 6.115, 5.405], [0.0, 0.0, 5.405], [4.348, 4.525, 7.532], [2.152, 9.226, 7.517], [8.641, 4.522, 7.532], [6.483, 9.212, 7.53], [8.638, 10.745, 7.58], [4.32, 10.734, 7.588], [2.174, 3.017, 7.586], [6.491, 2.975, 7.621], [4.352, 6.135, 9.585], [2.168, 7.574, 9.569], [8.616, 6.135, 9.589], [6.488, 7.67, 9.671], [0.019, 12.23, 9.775], [4.328, 12.184, 9.802], [2.178, 1.52, 9.815], [6.474, 1.512, 9.893], [2.138, 3.283, 11.766], [2.232, 8.942, 11.752], [8.58, 4.699, 11.792], [0.17, 10.542, 11.813], [4.235, 4.83, 11.841], [6.356, 3.298, 11.876], [6.571, 9.107, 11.881], [4.314, 10.573, 11.95], [1.996, 7.66, 14.161], [6.412, 7.57, 14.154], [8.55, 5.911, 14.208], [1.117, 11.25, 14.344], [4.198, 5.973, 14.393], [2.236, 2.593, 14.436], [4.196, 0.067, 14.484], [6.007, 2.893, 14.628], [7.009, 11.504, 14.718], [8.519, 3.63, 15.376], [2.022, 5.424, 16.555], [6.39, 5.442, 16.561], [2.036, 9.402, 16.75], [6.395, 9.36, 16.756], [1.766, 1.018, 16.956], [6.602, 1.128, 17.047], [4.185, 11.469, 17.449], [8.552, 7.348, 17.506], [4.19, 7.346, 17.496], [8.54, 11.322, 17.892], [8.568, 3.177, 17.796], [4.16, 1.339, 18.7], [4.202, 5.191, 18.647], [4.195, 9.341, 18.872], [8.537, 5.324, 18.807], [8.549, 9.258, 18.948], [6.345, 7.285, 19.816], [2.066, 7.284, 19.825], [6.343, 3.36, 19.899], [2.066, 3.332, 19.89], [6.308, 11.239, 19.952], [2.11, 11.264, 19.965], [8.52, 1.14, 20.487], [4.203, 1.122, 21.066], [8.532, 5.55, 21.163], [4.205, 5.587, 21.077], [8.528, 8.917, 21.293], [4.205, 8.806, 21.264], [8.528, 3.186, 21.961], [4.202, 3.327, 21.977], [8.531, 11.348, 21.989], [4.211, 11.168, 22.03], [6.371, 1.182, 23.155], [2.03, 1.182, 23.159], [6.369, 9.394, 23.226], [2.037, 9.394, 23.227], [6.373, 5.204, 23.179], [2.034, 5.202, 23.18], [8.53, 7.288, 23.898], [4.206, 7.293, 23.89], [8.524, 11.569, 24.361], [4.201, 11.411, 24.352], [8.529, 3.028, 24.344], [4.205, 3.24, 24.295], [8.526, 9.266, 25.312], [4.204, 9.231, 25.372], [8.526, 5.314, 25.323], [4.203, 5.375, 25.388], [6.373, 7.281, 26.385], [2.033, 7.282, 26.384]]}, "structure_relaxed_in_r2scan": {"lattice_angstrom": [[8.647, 0.0, 0.0], [0.0, 12.229, 0.0], [-2.28, -0.563, 43.121]], "species": ["Si", "Gd", "Gd", "Gd", "Gd", "Si", "Si", "Si", "Si", "Si", "Si", "Si", "Si", "Si", "Gd", "Gd", "Gd", "Gd", "Gd", "Gd", "Te", "Te", "Te", "Te", "Te", "Te", "Te", "Te", "Te", "Zn", "Zn", "Zn", "Zn", "Zn", "Zn", "Te", "Te", "Zn", "Zn", "Te", "Te", "Te", "Te", "Te", "Te", "Zn", "Zn", "Zn", "Zn", "Te", "Te", "Te", "Te", "Zn", "Zn", "Zn", "Zn", "Te", "Te", "Te", "Te", "Zn", "Zn", "Zn", "Zn", "Te", "Te", "Te", "Te", "Zn", "Zn", "Zn", "Zn", "Te", "Te", "Te", "Te", "Zn", "Zn", "Zn", "Zn", "Te", "Te", "Te", "Te", "Zn", "Zn", "Zn", "Zn", "Te", "Zn", "Te", "Zn", "Te", "Te", "Zn", "Zn", "Zn", "Te", "Zn", "Te", "Zn", "Zn", "Te", "Te", "Zn", "Zn", "Te", "Te", "Te", "Zn", "Zn", "Te", "Te", "Te", "Zn", "Zn", "Zn", "Te", "Gd", "Te", "Te", "Zn", "Gd", "Gd", "Gd", "Gd", "Gd", "Gd", "Si", "Si", "Si", "Si", "Si", "Si", "Si", "Si", "Si", "Si", "Gd", "Gd", "Gd", "Gd", "Gd", "Gd", "Si", "Si", "Si", "Si", "Si", "Si", "Si", "Si", "Si", "Si", "Gd", "Gd", "Gd", "Gd", "Gd", "Gd", "Si", "Si", "Si", "Si", "Si", "Si", "Si", "Si", "Si", "Si", "Gd", "Gd"], "cartesian_positions_angstrom": [[6.48, 1.785, -17.401], [0.049, 11.841, -16.604], [4.262, 11.842, -16.604], [0.072, 3.865, -16.61], [4.244, 3.867, -16.61], [2.157, 1.744, -15.674], [2.155, 9.728, -15.329], [6.481, 9.889, -15.29], [6.483, 5.649, -15.29], [2.157, 5.98, -15.296], [6.481, 2.991, -15.022], [6.48, 12.424, -14.818], [2.156, 11.894, -14.292], [2.156, 3.812, -14.229], [4.228, 1.739, -13.487], [0.086, 1.738, -13.485], [4.331, 10.05, -13.126], [-0.019, 10.05, -13.126], [4.328, 5.737, -13.087], [8.634, 5.737, -13.087], [6.481, 3.613, -12.311], [6.48, 12.113, -12.197], [2.158, 7.874, -12.071], [6.481, 7.867, -12.09], [2.158, 1.264, -11.326], [0.093, 4.832, -9.793], [4.226, 4.833, -9.792], [4.296, 10.53, -9.769], [0.022, 10.531, -9.769], [2.16, 3.188, -9.603], [6.483, 9.079, -9.618], [2.159, 9.042, -9.609], [6.484, 3.536, -9.398], [0.014, 12.194, -7.656], [4.306, 12.194, -7.655], [6.484, 1.545, -7.662], [2.16, 1.523, -7.52], [0.018, 6.133, -7.528], [4.303, 6.133, -7.527], [6.484, 7.58, -7.489], [2.16, 7.602, -7.458], [0.0, 10.701, -5.405], [0.0, 4.586, -5.405], [4.324, 10.701, -5.405], [4.324, 4.586, -5.405], [2.162, 3.057, -5.405], [2.162, 9.172, -5.405], [6.486, 3.057, -5.405], [6.486, 9.172, -5.405], [2.162, 1.529, -3.243], [2.162, 7.643, -3.243], [6.486, 1.529, -3.243], [6.486, 7.643, -3.243], [4.324, 6.115, -3.243], [4.324, 0.0, -3.243], [0.0, 6.115, -3.243], [0.0, 0.0, -3.243], [4.324, 4.586, -1.081], [4.324, 10.701, -1.081], [0.0, 4.586, -1.081], [0.0, 10.701, -1.081], [6.486, 9.172, -1.081], [6.486, 3.057, -1.081], [2.162, 9.172, -1.081], [2.162, 3.057, -1.081], [6.486, 7.643, 1.081], [6.486, 1.529, 1.081], [2.162, 7.643, 1.081], [2.162, 1.529, 1.081], [0.0, 0.0, 1.081], [0.0, 6.115, 1.081], [4.324, 0.0, 1.081], [4.324, 6.115, 1.081], [0.0, 10.701, 3.243], [0.0, 4.586, 3.243], [4.324, 10.701, 3.243], [4.324, 4.586, 3.243], [2.162, 3.057, 3.243], [2.162, 9.172, 3.243], [6.486, 3.057, 3.243], [6.486, 9.172, 3.243], [2.162, 1.529, 5.405], [2.162, 7.643, 5.405], [6.486, 1.529, 5.405], [6.486, 7.643, 5.405], [4.324, 6.115, 5.405], [4.324, 0.0, 5.405], [0.0, 6.115, 5.405], [0.0, 0.0, 5.405], [4.353, 4.52, 7.524], [2.149, 9.231, 7.515], [8.639, 4.518, 7.525], [6.484, 9.215, 7.527], [8.637, 10.745, 7.572], [4.32, 10.731, 7.582], [2.175, 3.022, 7.583], [6.492, 2.968, 7.623], [4.36, 6.139, 9.571], [2.169, 7.566, 9.55], [8.612, 6.132, 9.582], [6.492, 7.674, 9.663], [0.022, 12.216, 9.778], [4.327, 12.171, 9.803], [2.181, 1.514, 9.797], [6.474, 1.499, 9.887], [2.132, 3.297, 11.724], [2.24, 8.93, 11.737], [8.572, 4.697, 11.769], [0.189, 10.54, 11.818], [4.234, 4.831, 11.813], [6.35, 3.306, 11.843], [6.584, 9.116, 11.878], [4.325, 10.556, 11.939], [2.017, 7.608, 14.132], [6.418, 7.544, 14.136], [8.55, 5.892, 14.182], [1.141, 11.336, 14.345], [4.217, 5.959, 14.384], [2.189, 2.586, 14.385], [4.212, 0.057, 14.518], [5.99, 2.898, 14.596], [7.063, 11.531, 14.707], [8.496, 3.59, 15.314], [2.001, 5.384, 16.57], [6.409, 5.412, 16.596], [2.025, 9.383, 16.734], [6.402, 9.35, 16.749], [1.765, 1.036, 16.936], [6.619, 1.159, 17.056], [4.184, 11.428, 17.442], [8.551, 7.356, 17.569], [4.194, 7.328, 17.51], [8.528, 11.277, 17.826], [8.576, 3.216, 17.749], [4.161, 1.281, 18.683], [4.197, 5.166, 18.668], [4.197, 9.368, 18.812], [8.543, 5.326, 18.823], [8.539, 9.274, 18.934], [6.337, 7.304, 19.852], [2.076, 7.306, 19.861], [6.349, 3.333, 19.933], [2.061, 3.307, 19.925], [6.262, 11.297, 19.962], [2.138, 11.307, 19.972], [8.514, 1.136, 20.526], [4.202, 1.167, 21.052], [8.534, 5.493, 21.168], [4.198, 5.453, 21.071], [8.527, 9.023, 21.283], [4.196, 9.112, 21.177], [8.526, 3.199, 22.001], [4.199, 3.29, 22.072], [8.523, 11.368, 22.029], [4.19, 11.294, 22.124], [6.33, 1.181, 23.208], [2.068, 1.183, 23.217], [6.351, 9.42, 23.278], [2.047, 9.417, 23.284], [6.369, 5.174, 23.24], [2.037, 5.176, 23.245], [8.523, 7.285, 24.055], [4.201, 7.287, 24.163], [8.522, 11.48, 24.387], [4.201, 11.406, 24.432], [8.524, 3.145, 24.362], [4.202, 3.222, 24.386], [8.523, 9.264, 25.429], [4.2, 9.276, 25.487], [8.522, 5.328, 25.448], [4.2, 5.323, 25.497], [6.357, 7.295, 26.484], [2.042, 7.295, 26.483]]}}], "notes_on_the_results": {"notes": ["in cell 1 the two interfaces together are rich in the semiconductor's anions, as the search could choose among a face's endings and add atoms; a real contact with fewer to draw on could have another barrier", "a negative interface energy may mean that the two crystals gain by reacting, or may come from where a free chemical potential was put in its range. The barrier is that of the arrangements found, and another search could give a different one", "the search could add or remove atoms at the chemical potentials given, as if from a reservoir, and the interface energy includes what that gained; had the two crystals been their only source, with pure elements left over, the same cells would give 0.46 J/m², or less if those elements reacted in turn", "the calculated gap is 0.2 to 0.4 eV narrower than the measured one"]}, "run_times": ["structure search with the learned potential PET-MAD (173 atoms): 1,094 s on 16 vCPUs (AMD EPYC).", "r²SCAN relaxation in our DFT code (173 atoms): 624 s on 60 vCPUs (AMD EPYC).", "r²SCAN single point in our DFT code (173 atoms): 401 s on 60 vCPUs (AMD EPYC)."]}